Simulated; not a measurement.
{"formula": "Sr2CrTaO6", "space_group": "I4/m", "property": "band gap", "method": {"name": "HSE06, without phonons or spin–orbit coupling, but for the values that name the coupling", "program": "dft", "known_error": "In our tests on 44 magnetic insulators of 3d metals, HSE06 missed the measured gap, mostly an edge of absorption, by 0.7 eV on average, and was usually too wide."}, "notes": ["Whether the gap is direct is judged in the zone of the magnetic cell, which is twice as large as the crystal's primitive cell and folds its bands.", "Excitations within a partly filled d shell can absorb light far below this gap.", "That is with the moments along c, and is only an estimate, since a magnet's band edges may be other states in the two methods.", "The remaining notes are on the crystal's structure and ground state.", "r²SCAN+U can choose the wrong magnetic order, or give one to a crystal that really has none."], "structure": {"cell": {"a": 5.565, "c": 7.92}, "sites": [["Sr", "4d", 0, 0.5, 0.25], ["Cr", "2a", 0, 0, 0], ["Ta", "2b", 0, 0, 0.5], ["O", "4e", 0, 0, 0.2502], ["O", "8h", 0.223, 0.2774, 0]], "relaxed_in": "r²SCAN+U (U = 1 eV on Cr)", "starting_structure": "a calculated one from the Alexandria database"}, "values": {"band_gap_eV": 3.94, "gap_type": "indirect", "least_direct_gap_eV": 4.24, "band_gap_with_spin_orbit_eV": 3.93, "sizes_of_the_largest_moments_within_atomic_spheres_μB": {"Cr": 2.42}}, "ground_state": {"method": "r²SCAN+U", "program": "dft", "energy_above_hull_meV_per_atom": 0, "band_gap_eV": 2.71, "band_gap_with_spin_orbit_eV": 2.7, "magnetic_order": "antiferromagnetic"}, "notes_on_the_results": {"notes": ["The gap with spin–orbit coupling is HSE06's, less the 0.01 eV that the coupling takes from the gap in r²SCAN+U on this structure.", "The remaining notes are on the crystal's structure and ground state.", "The crystal's relaxation began in space group P2_1/c with 20 atoms in the primitive cell, and ended within 0.03 Å of the higher symmetry of space group I4/m."]}, "run_times": {"this_property": ["HSE06 single point with band energies (20 atoms, 36 k-points, bands at 7 k-points, spin-polarised): 46 s on 16 vCPUs (AMD EPYC)."]}}